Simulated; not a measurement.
{"series": "O crossing amorphous equal alloys of Zr", "what_changes": "the other metal", "about": "These values are gathered from the members' own records, and the series may have further members that aren't given here. A pair of members is compared in the methods that have both. The methods disagree on it if two put it in opposite orders, each by more than any stated margin, and it's otherwise too close to tell if one is within that margin. Signs are counted likewise. A percentage is null where the mean size is within the margin. Agreement between methods doesn't show that they're right.", "quantities": [{"quantity": "the solution energy at a cell's lowest site, from the element's gas (or diamond, or α-boron), in eV", "methods_and_checks": [{"for": ["amorphous Co₅₀Zr₅₀"], "about": "Plane-wave PAW DFT in VASP 6.6.1, as means over periodic cells of 100 to 120 atoms that learned potentials quenched. The learned potential PET-MAD-S 1.6 mapped the guest's sites and hops. PBEsol chose among them, and relaxed the lowest site and the highest saddle. r²SCAN and RPBE are single points on those structures, scaled to their own volumes of the host, and may themselves prefer others. r²SCAN overstates this host's moments. No value includes vibrations, and the search can miss a lower site or chain. Between the cells of one glass, the activation energy of diffusion has a standard deviation of about 15%. The solution energy's is 0.06 eV for H in alloys and 0.2 eV in nitrides and carbides (of a typical 0.4 eV), 0.2 to 0.3 eV for N, O and F (about 10%), 0.3 to 0.4 eV for B, C and Cl (35 to 50%), and 0.2, 0.45 and 0.7 eV for He, S and Ar (about 20%). Br's is 0.7 eV, as large as its typical value. A smaller difference between two hosts may be chance. This sort of case hasn't been checked against measurements. For H in metallic glasses, the same calculation mostly gave barriers that were too high, by 30 to 80%, and too low a D."}, {"for": ["amorphous Ni₅₀Zr₅₀", "amorphous Cu₅₀Zr₅₀", "amorphous Ru₅₀Zr₅₀"], "about": "Plane-wave PAW DFT in VASP 6.6.1, as means over periodic cells of 100 to 120 atoms that learned potentials quenched. The learned potential PET-MAD-S 1.6 mapped the guest's sites and hops. r²SCAN chose among them, and relaxed the lowest site and the highest saddle. PBEsol and RPBE are single points on those structures, scaled to their own volumes of the host, and may themselves prefer others. No value includes vibrations, and the search can miss a lower site or chain. Between the cells of one glass, the activation energy of diffusion has a standard deviation of about 15%. The solution energy's is 0.06 eV for H in alloys and 0.2 eV in nitrides and carbides (of a typical 0.4 eV), 0.2 to 0.3 eV for N, O and F (about 10%), 0.3 to 0.4 eV for B, C and Cl (35 to 50%), and 0.2, 0.45 and 0.7 eV for He, S and Ar (about 20%). Br's is 0.7 eV, as large as its typical value. A smaller difference between two hosts may be chance. This sort of case hasn't been checked against measurements. For H in metallic glasses, the same calculation mostly gave barriers that were too high, by 30 to 80%, and too low a D."}], "members": [{"member": "amorphous Co₅₀Zr₅₀"}, {"member": "amorphous Ni₅₀Zr₅₀", "note": "Its record lists doubts.", "r²SCAN": -5.39, "PBEsol": -5.12, "RPBE": -4.49}, {"member": "amorphous Cu₅₀Zr₅₀", "note": "Its record lists doubts.", "r²SCAN": -5.85, "PBEsol": -5.69, "RPBE": -4.95}, {"member": "amorphous Ru₅₀Zr₅₀", "note": "Its record lists doubts.", "r²SCAN": -5.04, "PBEsol": -4.79, "RPBE": -4.2}]}, {"quantity": "the activation energy of permeation: the highest saddle on the lowest endless chain, from the element's gas (or diamond, or α-boron), in eV", "methods_and_checks": [{"for": ["amorphous Co₅₀Zr₅₀"], "about": "Plane-wave PAW DFT in VASP 6.6.1, as means over periodic cells of 100 to 120 atoms that learned potentials quenched. The learned potential PET-MAD-S 1.6 mapped the guest's sites and hops. PBEsol chose among them, and relaxed the lowest site and the highest saddle. r²SCAN and RPBE are single points on those structures, scaled to their own volumes of the host, and may themselves prefer others. r²SCAN overstates this host's moments. No value includes vibrations, and the search can miss a lower site or chain. Between the cells of one glass, the activation energy of diffusion has a standard deviation of about 15%. The solution energy's is 0.06 eV for H in alloys and 0.2 eV in nitrides and carbides (of a typical 0.4 eV), 0.2 to 0.3 eV for N, O and F (about 10%), 0.3 to 0.4 eV for B, C and Cl (35 to 50%), and 0.2, 0.45 and 0.7 eV for He, S and Ar (about 20%). Br's is 0.7 eV, as large as its typical value. A smaller difference between two hosts may be chance. This sort of case hasn't been checked against measurements. For H in metallic glasses, the same calculation mostly gave barriers that were too high, by 30 to 80%, and too low a D."}, {"for": ["amorphous Ni₅₀Zr₅₀", "amorphous Cu₅₀Zr₅₀", "amorphous Ru₅₀Zr₅₀"], "about": "Plane-wave PAW DFT in VASP 6.6.1, as means over periodic cells of 100 to 120 atoms that learned potentials quenched. The learned potential PET-MAD-S 1.6 mapped the guest's sites and hops. r²SCAN chose among them, and relaxed the lowest site and the highest saddle. PBEsol and RPBE are single points on those structures, scaled to their own volumes of the host, and may themselves prefer others. No value includes vibrations, and the search can miss a lower site or chain. Between the cells of one glass, the activation energy of diffusion has a standard deviation of about 15%. The solution energy's is 0.06 eV for H in alloys and 0.2 eV in nitrides and carbides (of a typical 0.4 eV), 0.2 to 0.3 eV for N, O and F (about 10%), 0.3 to 0.4 eV for B, C and Cl (35 to 50%), and 0.2, 0.45 and 0.7 eV for He, S and Ar (about 20%). Br's is 0.7 eV, as large as its typical value. A smaller difference between two hosts may be chance. This sort of case hasn't been checked against measurements. For H in metallic glasses, the same calculation mostly gave barriers that were too high, by 30 to 80%, and too low a D."}], "members": [{"member": "amorphous Co₅₀Zr₅₀"}, {"member": "amorphous Ni₅₀Zr₅₀", "note": "Its record lists doubts.", "r²SCAN": -3.63, "PBEsol": -3.43, "RPBE": -2.91}, {"member": "amorphous Cu₅₀Zr₅₀", "note": "Its record lists doubts.", "r²SCAN": -3.98, "PBEsol": -3.78, "RPBE": -3.36}, {"member": "amorphous Ru₅₀Zr₅₀", "note": "Its record lists doubts.", "r²SCAN": -2.92, "PBEsol": -2.73, "RPBE": -2.28}]}, {"quantity": "the activation energy of diffusion: the highest saddle on the lowest endless chain, over the lowest site, in eV", "methods_and_checks": [{"for": ["amorphous Co₅₀Zr₅₀"], "about": "Plane-wave PAW DFT in VASP 6.6.1, as means over periodic cells of 100 to 120 atoms that learned potentials quenched. The learned potential PET-MAD-S 1.6 mapped the guest's sites and hops. PBEsol chose among them, and relaxed the lowest site and the highest saddle. r²SCAN and RPBE are single points on those structures, scaled to their own volumes of the host, and may themselves prefer others. r²SCAN overstates this host's moments. No value includes vibrations, and the search can miss a lower site or chain. Between the cells of one glass, the activation energy of diffusion has a standard deviation of about 15%. The solution energy's is 0.06 eV for H in alloys and 0.2 eV in nitrides and carbides (of a typical 0.4 eV), 0.2 to 0.3 eV for N, O and F (about 10%), 0.3 to 0.4 eV for B, C and Cl (35 to 50%), and 0.2, 0.45 and 0.7 eV for He, S and Ar (about 20%). Br's is 0.7 eV, as large as its typical value. A smaller difference between two hosts may be chance. This sort of case hasn't been checked against measurements. For H in metallic glasses, the same calculation mostly gave barriers that were too high, by 30 to 80%, and too low a D."}, {"for": ["amorphous Ni₅₀Zr₅₀", "amorphous Cu₅₀Zr₅₀", "amorphous Ru₅₀Zr₅₀"], "about": "Plane-wave PAW DFT in VASP 6.6.1, as means over periodic cells of 100 to 120 atoms that learned potentials quenched. The learned potential PET-MAD-S 1.6 mapped the guest's sites and hops. r²SCAN chose among them, and relaxed the lowest site and the highest saddle. PBEsol and RPBE are single points on those structures, scaled to their own volumes of the host, and may themselves prefer others. No value includes vibrations, and the search can miss a lower site or chain. Between the cells of one glass, the activation energy of diffusion has a standard deviation of about 15%. The solution energy's is 0.06 eV for H in alloys and 0.2 eV in nitrides and carbides (of a typical 0.4 eV), 0.2 to 0.3 eV for N, O and F (about 10%), 0.3 to 0.4 eV for B, C and Cl (35 to 50%), and 0.2, 0.45 and 0.7 eV for He, S and Ar (about 20%). Br's is 0.7 eV, as large as its typical value. A smaller difference between two hosts may be chance. This sort of case hasn't been checked against measurements. For H in metallic glasses, the same calculation mostly gave barriers that were too high, by 30 to 80%, and too low a D."}], "members": [{"member": "amorphous Co₅₀Zr₅₀"}, {"member": "amorphous Ni₅₀Zr₅₀", "note": "Its record lists doubts.", "r²SCAN": 1.76, "PBEsol": 1.69, "RPBE": 1.58}, {"member": "amorphous Cu₅₀Zr₅₀", "note": "Its record lists doubts.", "r²SCAN": 1.88, "PBEsol": 1.91, "RPBE": 1.58}, {"member": "amorphous Ru₅₀Zr₅₀", "note": "Its record lists doubts.", "r²SCAN": 2.11, "PBEsol": 2.06, "RPBE": 1.92}]}]}